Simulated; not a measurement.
{"formula": "Y2RhPtAl4", "space_group": "Amm2", "property": "plasma frequency and Fermi velocity", "method": {"name": "r²SCAN", "program": "The DFT code and BoltzTraP2 26.3.1", "known_error": "In our tests on 28 metals, its plasma frequencies missed the measured ones by 13% in the median and were mostly too high, most of all in the magnets Fe and FeSn, at 1.7 and 2.6 times the measured."}, "notes": ["BoltzTraP2 interpolated the bands from 630 irreducible k-points. The sums over the Fermi surface are at 300 K, without spin–orbit coupling. The plasma frequency is Drude's, unscreened. All electrons are taken to have one mean free path λ, which isn't calculated. Correlations that make electrons heavier are left out."], "structure": {"cell": {"a": 7.041, "b": 4.191, "c": 10.31}, "sites": [["Y", "2a", 0, 0, 0], ["Y", "2b", 0.5, 0, 0.1294], ["Rh", "2a", 0, 0, 0.276], ["Pt", "2b", 0.5, 0, 0.8491], ["Al", "4c", 0.1932, 0, 0.7179], ["Al", "4c", 0.3028, 0, 0.4089]], "relaxed_in": "r²SCAN", "starting_structure": "a calculated one from the Open Quantum Materials Database"}, "values": {"plasma_frequency_eV": 3.89, "rms_fermi_velocity_1e5_m_per_s": 4.37, "resistivity_times_mean_free_path_1e-16_ohm_m2": 15.6, "lowest_plasma_frequency_eV": 3.15, "highest_plasma_frequency_eV": 4.67, "resistivity_times_mean_free_path_along_best_axis_1e-16_ohm_m2": 11.5, "resistivity_times_mean_free_path_along_worst_axis_1e-16_ohm_m2": 22.4}, "ground_state": {"method": "r²SCAN", "program": "dft", "energy_above_hull_meV_per_atom": 25, "magnetic_order": "none"}, "notes_on_the_results": {"notes": ["The plasma frequency is 4.67 eV along b, 3.70 along c and 3.15 along a, with a root mean square of 3.89. On their own k-mesh, these sums have 0.58 states per eV and atom at the Fermi level.", "The resistivity times λ is 11.5 × 10⁻¹⁶ Ω m² along b, 16.7 along c and 22.4 along a, with a harmonic mean of 15.6."]}, "run_times": {"this_property": ["r²SCAN single point with band energies (8 atoms, 288 k-points, bands at 102 k-points): 29 s on 4 vCPUs (AMD EPYC).", "r²SCAN single point with band energies, 4 runs (8 atoms, 288 k-points): from 11 s (bands at 228 k-points) to 17 s (bands at 630 k-points) on 16 vCPUs (AMD EPYC), summing to 54 s.", "BoltzTraP2, band interpolation and Boltzmann transport, 3 runs (8 atoms, 5 bands): from 5 s (102 irreducible k-points) to 7 s (630 irreducible k-points) on 4 vCPUs (AMD EPYC), summing to 18 s.", "Together these used 18 vCPU-minutes."]}}